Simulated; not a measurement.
{"formula": "CuMg30ZnO32", "space_group": "P4/mmm", "property": "band gap", "method": {"name": "HSE06, without phonons or spin–orbit coupling", "program": "dft", "known_error": "In our tests on nine magnetic oxides of copper, HSE06's gap was always wider than the measured one, by 1.4 eV on average."}, "notes": ["Whether the gap is direct is left open, since the calculated cell is nearly 32 copies of a smaller one, whose bands it folds together.", "Excitations within a partly filled d shell can absorb light far below this gap.", "The remaining notes are on the crystal's structure and ground state.", "r²SCAN can choose the wrong magnetic order, or give one to a crystal that really has none."], "caution": "The crystal's structure or ground state is in some doubt; see the notes after the results.", "structure": {"cell": {"a": 8.393, "c": 8.46}, "sites": [["Cu", "1a", 0, 0, 0], ["Mg", "1b", 0, 0, 0.5], ["Mg", "1d", 0.5, 0.5, 0.5], ["Mg", "2e", 0, 0.5, 0.5], ["Mg", "2f", 0, 0.5, 0], ["Mg", "4j", 0.2495, 0.2495, 0], ["Mg", "4k", 0.25, 0.25, 0.5], ["Mg", "8s", 0.2479, 0, 0.251], ["Mg", "8t", 0.2497, 0.5, 0.25], ["Zn", "1c", 0.5, 0.5, 0], ["O", "2g", 0, 0, 0.2626], ["O", "2h", 0.5, 0.5, 0.2524], ["O", "4i", 0, 0.5, 0.2485], ["O", "4l", 0.2469, 0, 0], ["O", "4m", 0.2523, 0, 0.5], ["O", "4n", 0.2465, 0.5, 0], ["O", "4o", 0.2501, 0.5, 0.5], ["O", "8r", 0.2501, 0.2501, 0.2492]], "relaxed_in": "r²SCAN", "starting_structure": "a calculated one from the Materials Project"}, "values": {"band_gap_eV": 3.38, "gap_type": null, "least_direct_gap_eV": null, "sizes_of_the_largest_moments_within_atomic_spheres_μB": {"Cu": 0.77}}, "ground_state": {"method": "r²SCAN", "program": "dft", "energy_above_hull_meV_per_atom": 12, "band_gap_eV": 0.71, "magnetic_order": "ferromagnetic", "kind_of_order_is_decided_in_this_method": false}, "notes_on_the_results": {"notes": ["The remaining notes are on the crystal's structure and ground state.", "The magnetic order is undecided, since the lowest states are too close to rank with confidence. The spins lie 8.4 Å or more apart and hardly couple, so they would be paramagnetic at all but the lowest temperatures."]}, "run_times": {"this_property": ["HSE06 single point with band energies (64 atoms, 8 k-points, bands at 3 k-points, spin-polarised): 1.7 min on 32 vCPUs (Intel Xeon)."]}}